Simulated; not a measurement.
{"material": "amorphous W₆₂B₃₈", "nominal_atomic_percent": {"B": 38.0, "W": 62.0}, "how_its_cells_were_made": "The learned potential PET-MAD-S 1.6 cooled 6 melts of about 100 atoms (starting temperature 4500 K) at 120 K/ps, with its pressure corrected to DFT's, to 45% of their starting temperature, and then to 300 K in a few ps. VASP, in r²SCAN at one k-point, without spin, then relaxed each glass's atoms and volume at 0 K. So fast a quench leaves more disorder than a real glass has, and the composition may really crystallise or unmix.", "cell": "Number 2 of 6. One cell's values scatter about the glass's.", "atoms_in_the_cell": {"B": 38, "W": 62}, "structure": {"method": "A learned potential's quench, relaxed in r²SCAN by VASP.", "cubic_cell_side_angstrom": 10.692, "positions_angstrom": {"B": [[6.58, 7.37, 5.88], [1.76, 2.17, 0.04], [7.48, 2.69, 1.71], [7.5, 9.37, 2.89], [10.67, 0.47, 8.73], [1.84, 8.1, 6.56], [10.02, 7.06, 4.7], [8.03, 0.13, 6.13], [7.29, 8.59, 9.29], [4.89, 9.92, 0.49], [6.93, 4.96, 9.34], [3.02, 0.45, 6.13], [1.46, 4.57, 8.55], [3.48, 3.37, 0.79], [0.99, 4.21, 2.42], [6.78, 1.94, 0.24], [8.95, 7.89, 9.27], [2.37, 0.51, 0.7], [5.62, 5.99, 1.79], [1.36, 6.92, 0.11], [9.77, 10.38, 5.66], [3.92, 5.39, 4.86], [4.5, 9.84, 6.16], [4.69, 3.46, 7.62], [1.21, 10.48, 2.6], [7.53, 4.11, 4.64], [8.71, 0.99, 1.18], [3.73, 2.2, 3.56], [10.6, 2.95, 5.18], [0.26, 2.76, 3.45], [7.35, 0.23, 4.42], [7.23, 0.83, 7.71], [4.22, 10.23, 9.55], [9.56, 7.52, 0.14], [2.19, 8.85, 2.69], [8.96, 3.61, 5.65], [4.43, 2.41, 1.98], [9.25, 5.94, 7.48]], "W": [[9.65, 1.68, 6.83], [1.6, 6.51, 2.44], [6.33, 9.36, 7.18], [6.31, 2.77, 8.87], [5.05, 0.64, 4.67], [3.05, 4.83, 6.91], [0.19, 0.44, 0.38], [10.35, 5.88, 9.31], [8.36, 5.96, 5.54], [0.17, 4.64, 6.71], [4.95, 5.47, 8.78], [7.72, 4.88, 2.43], [3.8, 6.22, 0.33], [8.3, 8.8, 5.17], [4.68, 1.02, 7.68], [2.23, 0.62, 9.16], [0.16, 2.87, 9.21], [5.69, 3.99, 0.58], [1.55, 4.53, 0.26], [4.28, 7.32, 6.26], [6.05, 6.12, 4.02], [7.26, 6.77, 7.96], [1.96, 3.82, 4.53], [1.7, 2.28, 6.97], [3.25, 3.34, 9.28], [2.79, 8.86, 0.37], [7.43, 6.63, 0.13], [6.49, 10.64, 9.72], [8.68, 2.27, 3.74], [7.01, 2.22, 5.91], [8.72, 7.49, 2.77], [10.33, 7.68, 6.91], [3.26, 9.21, 7.87], [4.08, 2.77, 5.65], [0.27, 8.58, 1.52], [8.41, 4.02, 7.85], [5.86, 4.81, 6.29], [4.4, 1.4, 0.06], [0.35, 8.89, 4.27], [3.69, 4.54, 2.65], [1.66, 6.47, 5.15], [2.33, 6.71, 8.64], [3.74, 10.5, 2.44], [2.89, 9.3, 4.84], [8.52, 9.49, 0.45], [5.91, 3.14, 3.48], [5.77, 8.89, 4.3], [10.03, 2.83, 1.44], [0.43, 8.79, 9.44], [8.72, 1.41, 9.61], [0.94, 10.15, 6.91], [5.07, 8.14, 9.49], [0.81, 0.96, 4.68], [10.12, 4.89, 3.88], [10.08, 5.73, 1.3], [3.93, 7.31, 3.11], [5.92, 8.34, 1.52], [9.39, 10.52, 2.95], [8.42, 4.02, 10.53], [2.02, 2.09, 2.19], [8.89, 9.81, 8.04], [6.5, 0.56, 2.09]]}}, "density": {"method": "The volume that VASP's r²SCAN gave after the learned potential's quench.", "known_error": "Against 31 measured amorphous metals it was 3% high on average, and its root-mean-square error in a change was 9%.", "g_per_cm3": 16.0}, "resistivity": {"method": "Calculated by the Kubo–Greenwood formula, in r²SCAN without spin, by our plane-wave PAW DFT code, at 500 eV on a shifted 3×3×3 mesh. The formula's delta function is broadened to a half-width of 0.1 eV at 1/e of its height. The conductivity is averaged over the axes. The structure is VASP's relaxed one, with no thermal motion, so the temperature enters only by the Fermi function. Spin–orbit coupling, localisation beyond the cell, and a real sample's impurities, voids and surfaces are left out.", "known_error": "It narrowly missed our bar on 93 measured amorphous metals with under 40% of Mn, Fe and Co. It was about 10% low on average, and the root-mean-square error of the logarithm was 26% (32% among films), against 53% for one constant. By a split made afterwards, the 71 that are based on transition metals give 21% against 28%, with 83% of clearly different pairs in the right order, where our bar is 85%. All ten that measure over 300 µΩ cm came out at 0.4 to 0.7 of that. Only one of the 93 held nitrogen, and none was a boride or phosphide of an early transition metal.", "cautions": ["Some of these results are doubtful; see the notes after them."], "at_300_k_microohm_cm": 171.0, "at_other_broadenings_microohm_cm": {"0.05 eV": 193.0, "0.2 eV": 160.0, "0.4 eV": 149.0}, "notes_on_the_results": {"cautions": ["In this cell, the program found no broadening at which the conductivity is level at 300 K.", "Among the checked alloys that were calculated at 100 to 200 µΩ cm, one constant did as well as this method (22%), so a small difference from another such alloy may not be real."]}}, "density_of_states": {"method": "Our sums over the same levels, in r²SCAN without spin, by our plane-wave PAW DFT code, each broadened by exp(−x²/s²) with s = 0.15 eV, and counting both spins.", "known_error": "It wasn't checked against measurements. A measured Sommerfeld coefficient is larger than the bare one, by the electrons' coupling to vibrations and spins.", "at_the_fermi_level_per_ev_and_atom": 0.38}, "run_times": ["r²SCAN ground state and Kubo–Greenwood sums in our DFT code (100 atoms): 122 s on 16 vCPUs (AMD EPYC)."]}